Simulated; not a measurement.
{"formula": "Rb4Cu2SbP", "space_group": "Amm2", "property": "relaxed structure and formation energy", "method": {"name": "r²SCAN+rVV10", "program": "dft"}, "notes": ["A learned potential took the relaxation's first steps, and DFT finished it. No distortion of lower symmetry was looked for, except any that an order of spins or orbitals brings, so the crystal may be unstable against one.", "The values with spin–orbit coupling rest on a further run, with no atom moved. All the others leave it out.", "The hull is built from a list of measured and predicted phases of these elements, in the same method. Most of those were relaxed by a learned potential and then loosely by DFT, which in a few left the potential's cell as it was.", "In our tests the cohesive energies of 22 transition metals missed by 0.4 eV per atom on average, and a compound carries its elements' errors in proportion.", "A label such as Rb1 counts that element's sites, in the structure's order.", "The formation energy is relative to bcc Rb, fcc Cu, rhombohedral Sb and black P (measured enthalpies usually start from red P or else from white P, which lies higher).", "Our list of phases has no other structure of this formula, so none was compared.", "The gap in r²SCAN+rVV10 is typically 20 to 30% too narrow, by our tests."], "structure": {"cell": {"a": 6.336, "b": 10.671, "c": 7.551}, "sites": [["Rb", "4d", 0, 0.1591, 0], ["Rb", "4e", 0.5, 0.1724, 0.3151], ["Cu", "4c", 0.2926, 0, 0.6855], ["Sb", "2a", 0, 0, 0.4594], ["P", "2b", 0.5, 0, 0.9186]], "relaxed_in": "r²SCAN+rVV10", "before_relaxation": {"source": "a calculated one from the Open Quantum Materials Database", "space_group": "Amm2", "cell": {"a": 6.427, "b": 10.76, "c": 7.687}, "sites": [["Rb", "4d", 0, 0.161, 0], ["Rb", "4e", 0.5, 0.1731, 0.3067], ["Cu", "4c", 0.2881, 0, 0.6793], ["Sb", "2a", 0, 0, 0.4508], ["P", "2b", 0.5, 0, 0.9075]]}}, "values": {"formation_energy_eV_per_atom": -0.394, "energy_above_hull_meV_per_atom": 26, "cohesive_energy_eV_per_atom": 2.63, "band_gap_eV": 1.32, "gap_is_direct": true, "least_direct_gap_eV": 1.32, "density_g_per_cm3": 4.04, "volume_Å3_per_atom": 31.91, "magnetic_order": "none", "formation_energy_with_spin_orbit_eV_per_atom": -0.393, "band_gap_with_spin_orbit_eV": 1.31, "least_direct_gap_with_spin_orbit_eV": 1.31, "dimensions_of_bonding": 3, "is_polar": true, "nearest_neighbours_Å": {"Cu–P": 2.2, "Cu–Sb": 2.52, "Rb–Rb": 3.4, "Rb–P": 3.51}, "neighbours": {"Rb1": "7 Rb (1 at 3.40 and 6 at 3.90 to 4.24 Å), 2 Cu at 3.46 Å, 2 P at 3.65 Å and 2 Sb at 3.65 and 3.86 Å [1 more Sb at 4.42 Å]", "Rb2": "2 P at 3.51 and 3.58 Å, 4 Cu (2 at 3.60 and 2 at 3.86 Å), 5 Rb (1 at 3.68, 2 at 3.90 and 2 at 3.96 Å) and 2 Sb at 3.82 Å", "Cu": "1 P at 2.20 Å, 1 Sb at 2.52 Å, 1 Cu at 2.63 Å and 2 Rb at 3.46 Å", "Sb": "2 Cu at 2.52 Å (95° apart) and 8 Rb (2 at 3.65, 4 at 3.82 and 2 at 3.86 Å) [2 more Rb at 4.42 Å]", "P": "2 Cu at 2.20 Å (73° apart) and 8 Rb (2 at 3.51, 2 at 3.58 and 4 at 3.65 Å)"}, "lowest_mixture_of_other_formulas": [{"formula": "Rb3Cu3P2", "space_group": "R-3m", "share_of_atoms": 0.5, "formation_energy_eV_per_atom": -0.375, "structure_is_by_analogy": true}, {"formula": "Rb3Sb", "space_group": "Fm-3m", "share_of_atoms": 0.25, "formation_energy_eV_per_atom": -0.517, "structure_is_from": "the Materials Project"}, {"formula": "Rb2Sb", "space_group": "Pnma", "share_of_atoms": 0.188, "formation_energy_eV_per_atom": -0.549, "structure_is_by_analogy": true}, {"formula": "Cu", "share_of_atoms": 0.062}], "energy_above_that_mixture_meV_per_atom": 26}, "notes_on_the_results": {"notes": ["No moments survive from a start with parallel spins.", "The band gap is direct, at Γ."], "on_the_method": {"known_error": "On compounds with a large volume per atom in our tests, it missed measured formation enthalpies by 0.06 eV per atom and volumes by 1.7% on average. Its competing phases and elements may have used any of our builds. Put on one zero, their energies agreed within 0.13 meV per atom in nine of ten, but about one magnetic run in fifty ended in another state."}}, "run_times": {"relaxation_and_ground_state": ["The learned potential PET-MAD, first guess at the structure, which DFT may not use (8 atoms): 9 s on 4 vCPUs (AMD EPYC).", "r²SCAN+rVV10 single point, 3 runs (8 atoms): from 9 s (3×3×3 k-mesh) to 19 s (150 k-points) on 4 vCPUs (Intel Xeon), summing to 42 s.", "r²SCAN+rVV10 relaxation (8 atoms, 36 k-points, 5 steps): 17 s on 4 vCPUs (Intel Xeon).", "r²SCAN+rVV10 single point with band energies, 2 runs (8 atoms, 36 k-points): 16 s (bands at 14 k-points) and 33 s (bands at 56 k-points) on 4 vCPUs (Intel Xeon).", "r²SCAN+rVV10+SOC single point with band energies (8 atoms, 3×3×3 k-mesh, bands at 9 k-points): 13 s on 16 vCPUs (Intel Xeon).", "Together these used 11 vCPU-minutes."]}}